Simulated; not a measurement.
{"formula": "Pu2O(PO4)2", "space_group": "Cmce", "property": "band gap", "method": {"name": "HSE06, without phonons or spin–orbit coupling", "program": "dft", "known_error": "We have no test on such magnets, and in our tests on four magnetic dioxides of actinides HSE06 missed the measured gap by 0.3 eV on average."}, "notes": ["Spin–orbit coupling, which is left out, splits a partly filled f shell, and may change this gap markedly.", "The remaining notes are on the crystal's structure and ground state.", "A partly filled 5f shell has several states in r²SCAN, and a calculation can end in one that is up to 0.1 eV per atom above the lowest, with another gap and another ranking of the magnetic orders.", "r²SCAN puts the filled 5f levels of plutonium too high and the empty ones too low, so the real gap may be much wider than r²SCAN's, as it was by 1.5 to 2 eV in our tests of three dioxides.", "r²SCAN can choose the wrong magnetic order, or give one to a crystal that really has none."], "caution": "The crystal's structure or ground state is in some doubt; see the notes after the results.", "values": {"band_gap_eV": 3.09, "gap_type": null, "least_direct_gap_eV": null, "band_gap_with_spin_orbit_eV": null}, "structure": {"cell": {"a": 7.053, "b": 9.052, "c": 12.532}, "sites": [["Pu", "8f", 0, 0.207, 0.0691], ["P", "8f", 0, 0.1071, 0.3585], ["O", "4a", 0, 0, 0], ["O", "8f", 0, 0.0593, 0.6239], ["O", "8f", 0, 0.1411, 0.2401], ["O", "16g", 0.1695, 0.1815, 0.4169]], "relaxed_in": "r²SCAN", "starting_structure": "a guess, made by putting other elements into another crystal's structure, and relaxing or resizing it with learned potentials"}, "ground_state": {"method": "r²SCAN", "program": "dft", "energy_above_hull_meV_per_atom": 0, "band_gap_eV": 1.17, "band_gap_with_spin_orbit_eV": 1.12, "magnetic_order": "ferromagnetic", "kind_of_order_is_decided_in_this_method": false}, "notes_on_the_results": {"notes": ["Whether the gap is direct is left open, since the calculated cell, of 52 atoms, is nearly 2 copies of a smaller one, whose bands it folds together.", "HSE06 with spin–orbit coupling isn't set up here for magnets. The change that the coupling makes in r²SCAN would leave a gap of 3.05 eV, but what it does to this partly filled shell there needn't hold in HSE06.", "The remaining notes are on the crystal's structure and ground state.", "The ground state's moments on plutonium are the spins alone, without the orbital moments that spin–orbit coupling brings. The real moments on plutonium, and their order, may be quite different, or they may vanish.", "The magnetic order is undecided, since an order that lay near or below parallel spins in rougher runs has no final run on this structure.", "A distortion to a lower symmetry strains the crystal by up to 0.3% and shifts atoms by up to 0.09 Å, which is averaged out in the structure that is given."]}, "run_times": {"this_property": ["HSE06 single point with band energies, 2 runs (52 atoms, 12 k-points, bands at 8 k-points, spin-polarised): 65 to 78 min each on 32 vCPUs (Intel Xeon).", "PBEsol+U single point, with its SCF unconverged, 2 runs (52 atoms, 4 k-points, spin-polarised): 13 to 24 min each on 4 vCPUs (Intel Xeon).", "PBEsol+U single point (52 atoms, 4 k-points, spin-polarised): 6.3 min on 16 vCPUs (Intel Xeon).", "PBEsol+U single point (52 atoms, 4 k-points, spin-polarised): 2.2 min on 4 vCPUs (Intel Xeon).", "PBEsol+U search for the lowest filling of the orbitals (52 atoms, 4 k-points, spin-polarised, light settings): 12 min on 16 vCPUs (Intel Xeon).", "Together these used 84 vCPU-hours."]}}